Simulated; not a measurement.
{"formula": "KTl2CrF6", "space_group": "Fm-3m", "property": "relaxed structure and formation energy", "method": {"name": "r²SCAN+U (U = 1 eV on Cr)", "program": "our DFT code", "known_error": "On oxides and halides with a U in our tests, it missed measured formation enthalpies by 0.03 eV per atom and volumes by 1% on average. Its competing phases and elements may have used any of our builds. Put on one zero, their energies agreed within 0.13 meV per atom in nine of ten, but about one magnetic run in fifty ended in another state."}, "notes": ["A learned potential took the relaxation's first steps, and DFT finished it. No distortion of lower symmetry was looked for, except any that an order of spins or orbitals brings, so the crystal may be unstable against one.", "The values with spin–orbit coupling rest on a further run, with no atom moved and the spins started along c. All the others leave it out. In our tests on six compounds, our DFT code and VASP differed by 0.01 eV per atom on average in the coupling's effect on the formation energy.", "The hull is built from a list of measured and predicted phases of these elements, in the same method. Most of those were relaxed by a learned potential and then loosely by DFT, which in a few left the potential's cell as it was.", "The energies of the metals with a U, and of O₂, F₂ and Cl₂, each have a shift that is fitted to measured formation enthalpies.", "In our tests on fluorides of Cr and Co, the method favoured the metal's higher valence by about 0.2 eV per metal atom, which bears on the energy above the hull.", "The formation energy is relative to bcc K, hcp Tl, Cr's fitted energy and F₂'s fitted energy.", "Our list of phases has no other structure of this formula, so none was compared.", "The relaxed crystal is itself among the listed phases, one from the Materials Project.", "In our tests on five chlorides and bromides, the gap in r²SCAN with a U was up to 1.5 eV too narrow. We have tested no fluoride, whose gap may be several eV too narrow.", "With spin–orbit coupling a gap in r²SCAN+U is usually too narrow, so it needn't be nearer the real one than the gap without.", "r²SCAN+U can choose the wrong magnetic order, or give one to a crystal that really has none."], "caution": "Some of these results are doubtful; see the notes after them.", "structure": {"cell": {"a": 8.803}, "sites": [["K", "4a", 0, 0, 0], ["Tl", "8c", 0.25, 0.25, 0.25], ["Cr", "4b", 0.5, 0.5, 0.5], ["F", "24e", 0.2829, 0, 0]], "relaxed_in": "r²SCAN+U (U = 1 eV on Cr)", "before_relaxation": {"source": "a calculated one from the Materials Project", "space_group": "Fm-3m", "cell": {"a": 8.966}, "sites": [["K", "4a", 0, 0, 0], ["Tl", "8c", 0.25, 0.25, 0.25], ["Cr", "4b", 0.5, 0.5, 0.5], ["F", "24e", 0.2819, 0, 0]]}}, "values": {"formation_energy_eV_per_atom": -2.659, "energy_above_hull_meV_per_atom": 0, "band_gap_eV": 3.31, "gap_is_direct": true, "least_direct_gap_eV": 3.31, "density_g_per_cm3": 5.98, "volume_Å3_per_atom": 17.05, "magnetic_order": "ferromagnetic", "kind_of_order_is_decided_in_this_method": false, "net_moment_μB_per_formula_unit": 3.0, "formation_energy_with_spin_orbit_eV_per_atom": -2.618, "band_gap_with_spin_orbit_eV": 3.1, "dimensions_of_bonding": 3, "is_polar": false, "nearest_neighbours_Å": {"Cr–F": 1.91, "K–F": 2.49, "Tl–F": 3.13}, "neighbours": {"K": "6 F at 2.49 Å [KF₆ octahedron]", "Tl": "12 F at 3.13 Å [TlF₁₂ cuboctahedron]", "Cr": "6 F at 1.91 Å [CrF₆ octahedron]", "F": "1 Cr at 1.91 Å, 1 K at 2.49 Å and 4 Tl at 3.13 Å"}, "shortest_distances_of_other_pairs_Å": {"K–Tl": 3.81, "Tl–Cr": 3.81}, "lowest_mixture_of_other_formulas": [{"formula": "Tl3CrF6", "space_group": "P2_1/c", "share_of_atoms": 0.667, "formation_energy_eV_per_atom": -2.423, "structure_is_by_analogy": true}, {"formula": "K3CrF6", "space_group": "P2_1/c", "share_of_atoms": 0.333, "formation_energy_eV_per_atom": -3.123, "structure_is_by_analogy": true}], "energy_above_that_mixture_meV_per_atom": -2}, "notes_on_the_results": {"notes": ["Another state ties with parallel spins, which are shown by convention.", "The lowest orders that were compared lie within 1 meV per magnetic atom of each other, so in this method the crystal would order only below about 10 K, if at all, unless other pairs of spins couple more strongly.", "Through its 12 F, Tl shares faces with 6 Tl and 4 Cr, and corners with 12 Tl. Through its 6 F, Cr shares faces with 8 Tl. That count leaves out K.", "The magnetic order is undecided, since the lowest states are too close to rank with confidence.", "The gap depends on the order: in r²SCAN+U and on the same k-points, another state, with opposed spins and no net moment, has a gap that is 0.07 eV wider.", "Occupations of the d shells' natural orbitals, out of 1 for each spin, with U = 1 eV on Cr: Cr, majority 0.98 × 3, 0.24 × 2 and minority 0.20 × 2, 0.09 × 3.", "The band gap is direct, at X. Both edges of the gap belong to the majority spin. The valence bands are as high at L, to within 0.01 eV."]}, "run_times": {"relaxation_and_ground_state": ["Our DFT code, r²SCAN+U single point, 5 runs (spin-polarised): from 8 s (10 atoms, 4×4×4 k-mesh, light settings) to 17 s (20 atoms, 32 k-points, light settings) on 4 vCPUs (Intel Xeon), summing to 68 s.", "Our DFT code, r²SCAN+U single point (20 atoms, 108 k-points, spin-polarised): 12 s on 16 vCPUs (Intel Xeon).", "Our DFT code, r²SCAN+U relaxation (10 atoms, 4×4×4 k-mesh, spin-polarised, 5 steps): 17 s on 4 vCPUs (Intel Xeon).", "Our DFT code, r²SCAN+U single point (10 atoms, 4×4×4 k-mesh, light settings): 6 s on 4 vCPUs (Intel Xeon).", "Our DFT code, r²SCAN+U single point with band energies, 4 runs (10 atoms, spin-polarised): from 12 s (4×4×4 k-mesh, bands at 8 k-points) to 28 s (6×6×6 k-mesh, bands at 32 k-points) on 4 vCPUs (Intel Xeon), summing to 84 s.", "Our DFT code, r²SCAN+U+SOC single point with band energies (10 atoms, 4×4×4 k-mesh, bands at 8 k-points): 34 s on 4 vCPUs (Intel Xeon).", "Our DFT code, r²SCAN+U+SOC single point with band energies (10 atoms, 4×4×4 k-mesh, with a search for the band edges over many further k-points): 15 s on 16 vCPUs (Intel Xeon).", "Together these used 21 vCPU-minutes."]}}